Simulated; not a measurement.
{"formula": "Mn2Co", "space_group": "C2/m", "property": "plasma frequency and Fermi velocity", "method": {"name": "r²SCAN", "program": "The DFT code and BoltzTraP2 26.3.1", "known_error": "In our tests on 28 metals, its plasma frequencies missed the measured ones by 13% in the median and were mostly too high, most of all in the magnets Fe and FeSn, at 1.7 and 2.6 times the measured."}, "notes": ["BoltzTraP2 interpolated the bands from 2703 irreducible k-points. The sums over the Fermi surface are at 300 K, without spin–orbit coupling. The plasma frequency is Drude's, unscreened. All electrons are taken to have one mean free path λ, which isn't calculated. Correlations that make electrons heavier are left out.", "These are the figures of the magnetic order that is given, and can change much with that order.", "The remaining notes are on the crystal's structure and ground state.", "r²SCAN puts the magnetic metals Cr, Fe and Co too low in energy beside many of their compounds, so one that has been made can seem unstable, most of all where that element is among its competing phases.", "r²SCAN can give a metal moments that are too large, or that the real one lacks, and can choose the wrong order.", "r²SCAN's large moments on Mn made several metals' volumes over 5% too large in our tests."], "caution": "The crystal's structure or ground state is in some doubt; see the notes after the results.", "structure": {"cell": {"a": 8.605, "b": 4.186, "c": 5.088, "beta": 124.72}, "sites": [["Mn", "4i", 0.0032, 0, 0.2533], ["Mn", "4i", 0.3322, 0, 0.2583], ["Co", "4i", 0.3352, 0, 0.753]], "relaxed_in": "r²SCAN", "starting_structure": "a calculated one from the Alexandria database"}, "values": {"plasma_frequency_eV": 2.23, "rms_fermi_velocity_1e5_m_per_s": 1.96, "resistivity_times_mean_free_path_1e-16_ohm_m2": 21.4, "lowest_plasma_frequency_eV": 1.62, "highest_plasma_frequency_eV": 2.58, "resistivity_times_mean_free_path_along_best_axis_1e-16_ohm_m2": 17.4, "resistivity_times_mean_free_path_along_worst_axis_1e-16_ohm_m2": 38.0}, "ground_state": {"method": "r²SCAN", "program": "dft", "energy_above_hull_meV_per_atom": 116, "magnetic_order": "antiferromagnetic"}, "notes_on_the_results": {"notes": ["The plasma frequency is 2.58 eV along b, 2.39 at 19° from c and 1.62 at 19° from the normal to the bc plane, with a root mean square of 2.23. On their own k-mesh, these sums have 0.62 states per eV and atom at the Fermi level.", "The resistivity times λ is 17.4 × 10⁻¹⁶ Ω m² at 15° from [10−1], 17.7 along b and 38.0 at 19° from [101], with a harmonic mean of 21.4.", "The remaining notes are on the crystal's structure and ground state.", "The crystal's relaxation began in space group C2/c with 6 atoms in the primitive cell, and didn't keep that symmetry.", "The crystal lies 116 meV per atom above another structure of this formula, one from our own calculations in space group I4/mmm."]}, "run_times": {"this_property": ["r²SCAN single point with band energies, 14 runs (12 atoms, 560 k-points, spin-polarised): from 27 s (bands at 140 k-points) to 41 s (bands at 320 k-points) on 16 vCPUs (AMD EPYC), summing to 7.7 min.", "BoltzTraP2, band interpolation and Boltzmann transport, 4 runs (12 atoms, 12 bands): from 7 s (140 irreducible k-points) to 46 s (2,703 irreducible k-points) on 4 vCPUs (AMD EPYC), summing to 71 s.", "Together these used 2.1 vCPU-hours."]}}